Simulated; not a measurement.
{"formula": "Ag3In(AsO4)2", "space_group": "C2/m", "property": "Bader charges", "method": {"name": "r²SCAN, with Bader's analysis of the density", "program": "our DFT code", "known_error": "In our tests on over 100 crystals, our DFT code's and VASP's mean charges of an element differed by 0.01 e in the median, and by about 0.3 e at most, in perchlorates, where our DFT code's match a calculation with all the electrons."}, "notes": ["A Bader charge is not an oxidation state: in a salt it's usually smaller, and in an alloy it also counts how the atoms share the space.", "Our own script averages the atoms' charges, and gives any maximum of the density on a bond between two like atoms of a non-metal or metalloid to those atoms.", "The remaining notes are on the crystal's structure and ground state.", "r²SCAN puts Cu's and Ag's filled d levels too high, so such a compound's gap is typically 0.8 to 1.5 eV too narrow, and can close."], "structure": {"cell": {"a": 9.048, "b": 5.743, "c": 7.259, "beta": 92.7}, "sites": [["Ag", "2a", 0, 0, 0], ["Ag", "4i", 0.3215, 0, 0.8123], ["In", "2c", 0, 0, 0.5], ["As", "4i", 0.3443, 0, 0.2963], ["O", "4i", 0.2388, 0, 0.4816], ["O", "4i", 0.2386, 0, 0.1002], ["O", "8j", 0.0391, 0.2657, 0.7072]], "relaxed_in": "r²SCAN", "starting_structure": "a calculated one, made by putting other elements into a structure from the Materials Project or the Crystallography Open Database and relaxing it with the learned potential PET-OMat"}, "values": {"mean_charges_e": {"Ag": 0.71, "In": 2.08, "As": 2.8, "O": -1.22}, "mean_basin_volumes_Å3": {"Ag": 18.7, "In": 11.4, "As": 7.5, "O": 13.2}}, "ground_state": {"method": "r²SCAN", "program": "our DFT code", "energy_above_hull_meV_per_atom": 10, "magnetic_order": "none"}, "run_times": {"this_property": ["Our DFT code, r²SCAN single point with Bader charges (14 atoms, 200 k-points): 27 s on 4 vCPUs (AMD EPYC)."]}}